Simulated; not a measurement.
{"material": "amorphous Y₀.₆P₀.₄O₁.₉ on 4H-SiC", "family": "amorphous insulators on GaN and silicon carbide", "design": {"channel": "4H-SiC", "host": "Y", "guest": "P", "share": 0.4, "nitrogen": 0}, "what": "one cell of amorphous Y₀.₆P₀.₄O₁.₉", "formula": "Y22O68P14", "method": "Quenched from the melt with the learned potential PET-MAD, which also gave the vibrations, and relaxed with its cell in r²SCAN (our DFT code). The gap with vibrations is from one snapshot, so its difference from the gap at rest is noisy. A gap is at Γ. It passes over one filled level for every 20 anions, and up to as many empty ones that are spread over fewer than ten atoms. The optical permittivity is from r²SCAN in VASP.", "check_against_measurements": {"summary": "Barriers for holes were compared with 18 photoemission values from three groups, mostly of simple oxides on GaN. A change of insulator within one group's values was 0.63 eV off, against 1.03 eV for predicting no change, but among the metal oxides alone it was hardly better than predicting no change. Barriers for electrons failed the same check (1.6 eV off, no better than no change), and oxynitrides, the interface's own dipole and the other properties are unchecked.", "properties": {"barrier for holes": {"bar": "missed, with an error in a change of 0.63 eV, where 0.5 was allowed and predicting no change gives 1.03", "least_change_taken_as_resolved": "0.65 eV"}}, "failed": {"barrier for electrons": "an error in a change of 1.63 eV, against a bar of 0.50 and 1.60 for predicting no change"}}, "known_limit": "Against 12 measured cases on GaN and SiC, ten of this method's conduction edges were within about 0.8 eV, as often high as low. MgO's was about 3 eV too low, and that of an oxide of Al and Ti 1.5 eV too high. So a change in the barrier for electrons between insulators was no better than predicting none.", "caveats": ["By our own rule, a cell is partly crystallised if its cations' strongest Bragg peak is over half a perfect crystal's. Glassy ones have 0.15 to 0.4 of it, and some lie between.", "The hybrid's gaps of these glasses can miss those of real films by about 2 eV either way. Silica's is 9.9 eV against a measured 8.9 (Afanas'ev and Stesmans, 2000), and MgO's barriers on GaN are 2.3 eV for holes and 0.1 for electrons, against a measured 1.2 and 2.8 (Supardan and colleagues, 2019)."], "quench_ps": 14.4, "partly_crystallised": false, "density_g_cm3": 3.941, "optical_permittivity_zz": 2.94, "gap_ev": {"r2scan": 5.068, "hse06": 6.121, "dielectric_dependent_pbe0": 7.716, "dielectric_dependent_pbe0_with_vibrations": 7.537}, "cations": {"P": {"anions_around": 4.0, "median_bond_angstrom": 1.543}, "Y": {"anions_around": 7.091, "median_bond_angstrom": 2.354}}, "largest_force_left_ev_angstrom": 0.028, "structure_from_learned_potential": {"lattice_angstrom": [[11.397, 0.0, 0.0], [0.0, 11.397, 0.0], [0.0, 0.0, 11.397]], "sites_fractional": [["O", 0.5174, 0.8047, 0.6229], ["P", 0.686, 0.0357, 0.4831], ["Y", 0.6852, 0.6078, 0.7557], ["O", 0.099, 0.8759, 0.5124], ["P", 0.4076, 0.8509, 0.1259], ["O", 0.0786, 0.4391, 0.3932], ["O", 0.5405, 0.5006, 0.2494], ["P", 0.8773, 0.2536, 0.1399], ["O", 0.0741, 0.619, 0.514], ["O", 0.666, 0.3497, 0.5766], ["Y", 0.4573, 0.0449, 0.358], ["O", 0.5037, 0.956, 0.8184], ["O", 0.0234, 0.8135, 0.2631], ["O", 0.6362, 0.2126, 0.873], ["Y", 0.1809, 0.5894, 0.7228], ["Y", 0.9789, 0.7379, 0.9118], ["O", 0.2317, 0.6033, 0.362], ["O", 0.8811, 0.9364, 0.6577], ["Y", 0.1882, 0.8086, 0.3612], ["O", 0.5078, 0.3378, 0.0532], ["O", 0.6947, 0.5688, 0.1057], ["Y", 0.3227, 0.3128, 0.5706], ["O", 0.3543, 0.1827, 0.0965], ["O", 0.0359, 0.4611, 0.7651], ["O", 0.8423, 0.3116, 0.4161], ["O", 0.0497, 0.7282, 0.7357], ["O", 0.8288, 0.884, 0.1703], ["O", 0.3374, 0.3735, 0.1929], ["O", 0.9152, 0.1546, 0.6287], ["O", 0.6036, 0.4755, 0.8636], ["Y", 0.4197, 0.4433, 0.868], ["Y", 0.6876, 0.9018, 0.7695], ["Y", 0.5064, 0.0835, 0.9499], ["O", 0.66, 0.9802, 0.0118], ["O", 0.9876, 0.3288, 0.1439], ["O", 0.1363, 0.1849, 0.2767], ["O", 0.615, 0.9288, 0.4381], ["Y", 0.6583, 0.3222, 0.3468], ["O", 0.011, 0.8887, 0.0531], ["Y", 0.8924, 0.5002, 0.4452], ["O", 0.4984, 0.7594, 0.0846], ["O", 0.2365, 0.4803, 0.5441], ["O", 0.3605, 0.7773, 0.4696], ["O", 0.3848, 0.2341, 0.862], ["O", 0.3872, 0.979, 0.5443], ["Y", 0.4239, 0.7817, 0.8586], ["P", 0.9053, 0.4759, 0.7675], ["O", 0.3213, 0.1924, 0.4089], ["Y", 0.1892, 0.9867, 0.6339], ["Y", 0.6575, 0.733, 0.4783], ["P", 0.2206, 0.5555, 0.015], ["O", 0.3203, 0.7818, 0.2055], ["Y", 0.3652, 0.5806, 0.2156], ["Y", 0.6931, 0.7769, 0.0534], ["O", 0.6208, 0.1407, 0.4237], ["P", 0.2083, 0.1251, 0.3714], ["O", 0.1544, 0.6341, 0.9286], ["O", 0.0503, 0.0292, 0.7593], ["Y", 0.8434, 0.0164, 0.014], ["Y", 0.7355, 0.2242, 0.7161], ["O", 0.355, 0.587, 0.0178], ["O", 0.4706, 0.392, 0.6722], ["O", 0.7385, 0.5055, 0.3211], ["O", 0.8634, 0.577, 0.8515], ["Y", 0.9454, 0.7715, 0.5808], ["P", 0.5554, 0.4263, 0.5724], ["O", 0.8563, 0.511, 0.6446], ["O", 0.3074, 0.8329, 0.6827], ["P", 0.4293, 0.2826, 0.1491], ["O", 0.8366, 0.6807, 0.4505], ["O", 0.3597, 0.6068, 0.7842], ["Y", 0.943, 0.1605, 0.4083], ["P", 0.6561, 0.5713, 0.2341], ["O", 0.7618, 0.3188, 0.1733], ["P", 0.1558, 0.5328, 0.4478], ["P", 0.398, 0.8462, 0.5789], ["P", 0.2597, 0.2392, 0.8111], ["O", 0.3541, 0.9018, 0.0132], ["O", 0.8351, 0.3672, 0.8099], ["O", 0.6738, 0.0536, 0.6165], ["O", 0.8207, 0.8431, 0.9092], ["P", 0.9476, 0.8187, 0.1537], ["O", 0.4878, 0.3891, 0.4609], ["O", 0.5075, 0.2287, 0.2458], ["Y", 0.1716, 0.2826, 0.0933], ["O", 0.8111, 0.0274, 0.4402], ["O", 0.1789, 0.5617, 0.1406], ["O", 0.9149, 0.6983, 0.1013], ["O", 0.6107, 0.7401, 0.8678], ["P", 0.9269, 0.0486, 0.7132], ["O", 0.6389, 0.6982, 0.276], ["O", 0.4657, 0.949, 0.1974], ["O", 0.13, 0.121, 0.4825], ["O", 0.2538, 0.3645, 0.7532], ["O", 0.5914, 0.5564, 0.5754], ["O", 0.8904, 0.1404, 0.2127], ["O", 0.2207, 0.4272, 0.9719], ["Y", 0.6966, 0.3623, 0.9798], ["O", 0.2529, 0.003, 0.3343], ["O", 0.8367, 0.0744, 0.8138], ["O", 0.1688, 0.2096, 0.9032], ["O", 0.7436, 0.7574, 0.6502], ["O", 0.8529, 0.2169, 0.0116], ["O", 0.2595, 0.1628, 0.6968]]}, "structure_after_r2scan": {"lattice_angstrom": [[11.433, -0.137, 0.309], [-0.137, 11.218, 0.289], [0.309, 0.289, 11.442]], "sites_fractional": [["O", 0.5048, 0.7962, 0.6232], ["P", 0.6743, 0.0409, 0.4847], ["Y", 0.69, 0.613, 0.7607], ["O", 0.0871, 0.8796, 0.5088], ["P", 0.4059, 0.8483, 0.1326], ["O", 0.0598, 0.4475, 0.423], ["O", 0.5392, 0.502, 0.2463], ["P", 0.8794, 0.2521, 0.1311], ["O", 0.1026, 0.638, 0.5217], ["O", 0.6882, 0.3703, 0.561], ["Y", 0.4503, 0.043, 0.3587], ["O", 0.5065, 0.9523, 0.8177], ["O", 0.0268, 0.8326, 0.2574], ["O", 0.6349, 0.2098, 0.8756], ["Y", 0.1936, 0.6119, 0.7138], ["Y", 0.984, 0.7379, 0.9149], ["O", 0.232, 0.5892, 0.3553], ["O", 0.8875, 0.9454, 0.6509], ["Y", 0.1783, 0.8018, 0.3672], ["O", 0.5076, 0.3375, 0.049], ["O", 0.7024, 0.5842, 0.111], ["Y", 0.3298, 0.3037, 0.577], ["O", 0.3529, 0.1768, 0.1058], ["O", 0.0425, 0.4765, 0.7637], ["O", 0.8384, 0.3067, 0.3958], ["O", 0.0604, 0.7594, 0.7356], ["O", 0.8311, 0.8756, 0.1615], ["O", 0.3377, 0.3716, 0.1909], ["O", 0.9036, 0.1698, 0.6181], ["O", 0.6066, 0.4688, 0.8581], ["Y", 0.422, 0.4293, 0.8611], ["Y", 0.6901, 0.9077, 0.7745], ["Y", 0.5014, 0.0704, 0.9545], ["O", 0.6624, 0.9754, 0.006], ["O", 0.9906, 0.3291, 0.132], ["O", 0.1356, 0.1884, 0.2877], ["O", 0.6043, 0.9332, 0.4413], ["Y", 0.6566, 0.3215, 0.3352], ["O", 0.0138, 0.8994, 0.0405], ["Y", 0.8707, 0.4911, 0.4537], ["O", 0.4933, 0.7478, 0.1108], ["O", 0.2351, 0.4694, 0.5474], ["O", 0.3498, 0.7732, 0.4741], ["O", 0.3859, 0.2153, 0.8673], ["O", 0.3767, 0.974, 0.5489], ["Y", 0.424, 0.7714, 0.8535], ["P", 0.9119, 0.4847, 0.768], ["O", 0.3187, 0.1954, 0.4136], ["Y", 0.1671, 0.9645, 0.6469], ["Y", 0.6594, 0.7396, 0.4786], ["P", 0.228, 0.5576, 0.0054], ["O", 0.3068, 0.7838, 0.2095], ["Y", 0.3657, 0.5814, 0.2052], ["Y", 0.6873, 0.7816, 0.0548], ["O", 0.6066, 0.1472, 0.4309], ["P", 0.2056, 0.1263, 0.3827], ["O", 0.1643, 0.6392, 0.9191], ["O", 0.0362, 0.0541, 0.7589], ["Y", 0.8497, 0.016, 0.0029], ["Y", 0.7239, 0.2297, 0.7101], ["O", 0.3606, 0.5979, 0.0037], ["O", 0.4927, 0.3663, 0.6747], ["O", 0.7326, 0.5079, 0.3226], ["O", 0.8648, 0.5748, 0.859], ["Y", 0.9389, 0.767, 0.5859], ["P", 0.567, 0.4287, 0.5714], ["O", 0.8697, 0.5398, 0.6494], ["O", 0.2963, 0.8148, 0.6885], ["P", 0.4278, 0.2794, 0.1494], ["O", 0.8377, 0.6804, 0.452], ["O", 0.3689, 0.594, 0.7722], ["Y", 0.9434, 0.1609, 0.4014], ["P", 0.6544, 0.5778, 0.2379], ["O", 0.764, 0.3185, 0.1626], ["P", 0.1565, 0.5312, 0.458], ["P", 0.3887, 0.8385, 0.5803], ["P", 0.2627, 0.2174, 0.8184], ["O", 0.3677, 0.8955, 0.0129], ["O", 0.8383, 0.3685, 0.7962], ["O", 0.6652, 0.0552, 0.6177], ["O", 0.8249, 0.8383, 0.9067], ["P", 0.9564, 0.8227, 0.1496], ["O", 0.4985, 0.3955, 0.4654], ["O", 0.5053, 0.2264, 0.2446], ["Y", 0.1747, 0.2791, 0.0957], ["O", 0.7988, 0.0336, 0.4361], ["O", 0.1828, 0.5567, 0.1314], ["O", 0.9436, 0.696, 0.1082], ["O", 0.6085, 0.7381, 0.8736], ["P", 0.9188, 0.0618, 0.7049], ["O", 0.637, 0.7023, 0.284], ["O", 0.4625, 0.9504, 0.1954], ["O", 0.1245, 0.1192, 0.4945], ["O", 0.2614, 0.3447, 0.7554], ["O", 0.5918, 0.562, 0.5842], ["O", 0.8899, 0.1365, 0.2064], ["O", 0.2312, 0.4281, 0.9655], ["Y", 0.699, 0.3545, 0.9728], ["O", 0.2505, 0.0055, 0.3428], ["O", 0.8207, 0.0771, 0.8041], ["O", 0.1711, 0.1942, 0.9183], ["O", 0.7392, 0.7698, 0.6469], ["O", 0.8579, 0.2182, 0.0041], ["O", 0.2621, 0.1379, 0.7109]]}, "run_times": ["r²SCAN and HSE06 on the channel's crystal in our DFT code (8 atoms): 8 s on 16 vCPUs (Intel Xeon).", "melt, quench and vibrations of the glass with PET-MAD, 6 runs (104 atoms): 1,890 to 2,633 s each on 4 vCPUs (AMD EPYC).", "r²SCAN relaxation of the glass in our DFT code, 6 runs (104 atoms): 141 to 347 s each on 16 vCPUs (AMD EPYC, Intel Xeon).", "levels of the glass in our DFT code, once with HSE06 and twice with dielectric-dependent PBE0, 6 runs (104 atoms): 183 to 404 s each on 16 vCPUs (AMD EPYC, Intel Xeon).", "melt and quench of the insulator on the channel with PET-MAD, 10 runs (273 atoms): 1,153 to 1,416 s each on 16 vCPUs (AMD EPYC).", "r²SCAN relaxation of the stack in our DFT code, 10 runs (369 atoms): 202 to 461 s each on 16 vCPUs (AMD EPYC, Intel Xeon)."]}